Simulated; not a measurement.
{"formula": "BiMg2O4", "space_group": "Fd-3m", "property": "relaxed structure and formation energy", "method": {"name": "r²SCAN", "program": "dft", "known_error": "On oxides and halides in our tests, it missed measured formation enthalpies by 0.07 eV per atom and volumes by 1% on average. Its competing phases and elements may have used any of our builds. Put on one zero, their energies agreed within 0.13 meV per atom in nine of ten, but about one magnetic run in fifty ended in another state."}, "notes": ["A learned potential took the relaxation's first steps, and DFT finished it. No distortion of lower symmetry was looked for, except any that an order of spins or orbitals brings, so the crystal may be unstable against one.", "The values with spin–orbit coupling rest on a further run, with no atom moved and the spins started along c. All the others leave it out. In our tests on four compounds of Pb, formation energies lay 0.12 eV per atom below measured enthalpies on average without the coupling, and 0.03 below with it.", "The hull is built from a list of measured and predicted phases of these elements, in the same method. Most of those were relaxed by a learned potential and then loosely by DFT, which in a few left the potential's cell as it was.", "Without spin–orbit coupling, which lowers free atoms of Tl, Pb, Bi and Po, the cohesive energy is too high.", "The formation energy is relative to rhombohedral Bi, hcp Mg and O₂ molecules.", "Our list of phases has no other structure of this formula, so none was compared.", "Without a U, r²SCAN can turn an insulating oxide or halide with moments into a metal.", "r²SCAN can give a metal moments that are too large, or that the real one lacks, and can choose the wrong order."], "caution": "Some of these results are doubtful; see the notes after them.", "values": {"formation_energy_eV_per_atom": -2.114, "energy_above_hull_meV_per_atom": 59, "cohesive_energy_eV_per_atom": 4.55, "band_gap_eV": 0.0, "states_at_fermi_level_per_eV_per_atom": 0.05, "unenhanced_sommerfeld_coefficient_mJ_per_K2_per_mol_of_atoms": 0.11, "density_g_per_cm3": 6.19, "volume_Å3_per_atom": 12.32, "magnetic_order": "antiferromagnetic", "kind_of_order_is_decided_in_this_method": true, "net_moment_μB_per_formula_unit": 0.0, "formation_energy_with_spin_orbit_eV_per_atom": -2.054, "band_gap_with_spin_orbit_eV": 0.0, "states_at_fermi_level_with_spin_orbit_per_eV_per_atom": 0.04, "dimensions_of_bonding": 3, "is_polar": false, "nearest_neighbours_Å": {"Mg–O": 2.1, "Bi–O": 2.12}, "neighbours": {"Bi": "4 O at 2.12 Å [BiO₄ tetrahedron]", "Mg": "6 O at 2.10 Å [MgO₆ octahedron, angles 83 to 97°]", "O": "3 Mg at 2.10 Å and 1 Bi at 2.12 Å"}, "shortest_distances_of_other_pairs_Å": {"Mg–Mg": 3.12, "Bi–Mg": 3.66, "Bi–Bi": 3.83}, "lowest_mixture_of_other_formulas": [{"formula": "MgO", "space_group": "Fm-3m", "share_of_atoms": 0.381, "formation_energy_eV_per_atom": -2.973, "structure_is_from": "the Materials Project"}, {"formula": "Bi2Mg4O9", "space_group": "P-3c1", "share_of_atoms": 0.357, "formation_energy_eV_per_atom": -2.036, "structure_is_from": "Alexandria"}, {"formula": "Bi4O7", "space_group": "P-1", "share_of_atoms": 0.262, "formation_energy_eV_per_atom": -1.197, "structure_is_from": "the Materials Project"}], "energy_above_that_mixture_meV_per_atom": 59}, "structure": {"origin_choice": 2, "cell": {"a": 8.837}, "sites": [["Bi", "8a", 0.125, 0.125, 0.125], ["Mg", "16d", 0.5, 0.5, 0.5], ["O", "32e", 0.2637, 0.2637, 0.2637]], "relaxed_in": "r²SCAN", "before_relaxation": {"source": "a calculated one from the Open Quantum Materials Database", "space_group": "Fd-3m", "origin_choice": 2, "cell": {"a": 8.84}, "sites": [["Bi", "8a", 0.125, 0.125, 0.125], ["Mg", "16d", 0.5, 0.5, 0.5], ["O", "32e", 0.2643, 0.2643, 0.2643]]}}, "notes_on_the_results": {"notes": ["The states at the Fermi level are averaged over about 0.1 eV. Its bands overlap so little that this average may be what gives it most of them, so they and the Sommerfeld coefficient are only rough.", "Through its 4 O, Bi shares corners with 12 Mg. Through its 6 O, Mg shares edges with 6 Mg, and corners with 6 Bi.", "The relaxed crystal is itself among the listed phases, one from OQMD.", "Any gap is under 0.05 eV, as the valence and conduction bands touch or nearly do.", "With spin–orbit coupling it has no gap, as the valence and conduction bands overlap by at least 0.03 eV. Without it there is none, as they touch.", "By the formula's charges, its Bi has a partly filled s shell, so in the real crystal those ions may split into two valences, and have no moments. In our tests the lowest forms of BaBiO₃, SrBiO₃ and BiO₂ had two Bi sites and no moments."]}, "run_times": {"relaxation_and_ground_state": ["The learned potential PET-MAD, first guess at the structure, which DFT may not use (14 atoms): 13 s on 4 vCPUs (AMD EPYC).", "r²SCAN single point, 20 runs: from 5 s (14 atoms, 5×5×5 k-mesh, light settings) to 2.8 min (28 atoms, 256 k-points, spin-polarised) on 4 vCPUs, summing to 9.2 min.", "r²SCAN single point, 4 runs (14 atoms, 5×5×5 k-mesh, spin-polarised, light settings): 6 to 11 s each on 16 vCPUs, summing to 32 s.", "r²SCAN relaxation (14 atoms, 6×6×6 k-mesh, spin-polarised, 5 steps): 12 s on 4 vCPUs (AMD EPYC 9R45).", "r²SCAN relaxation (28 atoms, 256 k-points, spin-polarised, 6 steps): 1.9 min on 16 vCPUs (AMD EPYC).", "r²SCAN single point with band energies, 2 runs (28 atoms, 256 k-points, spin-polarised): 19 s (bands at 24 k-points) and 1.8 min (bands at 143 k-points) on 16 vCPUs.", "r²SCAN single point with density of states (28 atoms, 64 k-points, 512-point k-mesh for the density of states, spin-polarised): 61 s on 4 vCPUs (AMD EPYC).", "r²SCAN+SOC single point with density of states (28 atoms, 64 k-points, 512-point k-mesh for the density of states): 24 min on 16 vCPUs (Intel Xeon).", "r²SCAN+SOC single point with band energies (28 atoms, 64 k-points, bands at 13 k-points): 5.3 min on 16 vCPUs (Intel Xeon).", "Together these used 9.7 vCPU-hours."]}}